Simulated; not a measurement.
{"formula": "Na7O2BrCl2", "space_group": "I4/mmm", "property": "refractive index and optical absorption", "method": {"name": "r²SCAN by independent particles, moved to HSE06's gap, without excitons, local fields, phonons or spin–orbit coupling", "program": "dft", "known_error": "In our tests on 54 crystals with direct gaps over 1.2 eV, it missed the refractive index measured below the gap by 3% on average, while Abbe numbers were about a quarter too high, and absorption near the edge was often only half the measured."}, "notes": ["The onsets share the error of HSE06's gap. In our tests on 150 semiconductors to which it gave 1 to 4 eV, HSE06 missed the measured gap by 0.3 eV on average, and was up to about 1 eV too narrow in ionic ones.", "The remaining notes are on the crystal's structure and ground state.", "The gap in r²SCAN is typically 20 to 30% too narrow, by our tests."], "values": {"refractive_index_at_long_wavelengths": 1.62, "electronic_permittivity": 2.62, "refractive_index_at_589_nm": 1.65, "birefringence_at_long_wavelengths": 0.001, "birefringence_at_589_nm": 0.001, "abbe_number": 24, "onset_of_direct_absorption_at_1_per_μm_eV": 3.49, "onset_above_band_gap_eV": 0.04, "onset_of_direct_absorption_at_10_per_μm_eV": 5.66, "direct_absorption_at_589_nm_per_μm": 0, "efficiency_of_an_ideal_solar_cell_0.5_μm_thick_by_direct_absorption_percent": 1.2}, "structure": {"cell": {"a": 4.469, "c": 23.198}, "sites": [["Na", "2a", 0, 0, 0], ["Na", "4e", 0, 0, 0.1947], ["Na", "8g", 0, 0.5, 0.0986], ["O", "4e", 0, 0, 0.0984], ["Br", "2b", 0, 0, 0.5], ["Cl", "4e", 0, 0, 0.3118]], "relaxed_in": "r²SCAN", "starting_structure": "a calculated one, made by putting other elements into a structure from the Materials Project or the Crystallography Open Database and relaxing it with the learned potential PET-OMat"}, "ground_state": {"method": "r²SCAN", "program": "dft", "energy_above_hull_meV_per_atom": 11, "magnetic_order": "none"}, "notes_on_the_results": {"notes": ["Every transition is moved up by 0.82 eV, which makes the least direct gap 3.46 eV, as in HSE06. That is also its band gap.", "The transition across r²SCAN's least direct gap, at Γ, is allowed: its Kane energy 2|p|²/m is 1.49 eV, as a mean over polarisations (2.2 across c and 0.00 along c). That is summed over the 2 transitions within about 0.03 eV of the lowest.", "Some polarisation reaches 1 per μm at 3.47 eV, and at 3.67 eV all of them do, a spread of 0.19 eV. By axis, it is first reached at 3.47 eV across c and 3.67 eV along c.", "Up to 10 eV, the mean ε₂, smoothed by 0.1 eV, has peaks of 2.0 at 7.2 eV and 3.6 at 9.3 eV."]}, "run_times": {"this_property": ["HSE06 single point with band energies (12 atoms, 49 k-points, bands at 4 k-points): 23 s on 16 vCPUs (Intel Xeon).", "r²SCAN single point with independent-particle optics (12 atoms, 100 k-points, 50-point k-mesh for the optics, 94 bands, k·p interpolation between the k-points): 31 s on 4 vCPUs (AMD EPYC).", "r²SCAN single point with independent-particle optics (12 atoms, 100 k-points, 1 k-point for the optics, 22 empty bands): 8 s on 4 vCPUs (AMD EPYC).", "Together these used 8.7 vCPU-minutes."]}}